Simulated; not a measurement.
{"formula": "Mg5Te4Se", "space_group": "P3m1", "property": "large polarons", "method": {"name": "r²SCAN+rVV10, by Fröhlich's model and Feynman's solution of it, from the band masses, the Born charges and the vibrations at Γ, with the response to a field in r²SCAN", "program": "dft", "known_error": "In our tests on six simple semiconductors and halides, the electrons' coupling lay within 20% of the value that follows from measurements in five (listed by Devreese, arXiv:cond-mat/0004497) and was half of it in CuCl (whose measured phonon we took from memory), and holes, edges of d or f bands and compounds of Pb, Bi or Po weren't tested."}, "notes": ["Spin–orbit coupling is left out. Where an edge is made of the levels of Te or Se, other than s levels, it can change that carrier's mass severalfold, and the other values change with the mass.", "Masses are in electron masses, at the polar phonons' energy from each band edge, and α is the Fröhlich coupling. The model leaves out short-range forces, which can trap a carrier whatever its α.", "The remaining notes are on the crystal's structure and ground state.", "The gap in r²SCAN+rVV10 is typically 20 to 30% too narrow, by our tests.", "With spin–orbit coupling a gap in r²SCAN+rVV10 is usually too narrow, so it needn't be nearer the real one than the gap without."], "caution": "Some of these results are doubtful; see the notes after them.", "structure": {"cell": {"a": 4.49, "c": 36.491}, "sites": [["Mg", "1a", 0, 0, 0], ["Mg", "1a", 0, 0, 0.1911], ["Mg", "1a", 0, 0, 0.3821], ["Mg", "1a", 0, 0, 0.5881], ["Mg", "1a", 0, 0, 0.794], ["Mg", "1b", "1/3", "2/3", 0.0878], ["Mg", "1b", "1/3", "2/3", 0.2788], ["Mg", "1b", "1/3", "2/3", 0.4851], ["Mg", "1b", "1/3", "2/3", 0.691], ["Mg", "1b", "1/3", "2/3", 0.897], ["Te", "1a", 0, 0, 0.1145], ["Te", "1a", 0, 0, 0.3056], ["Te", "1a", 0, 0, 0.5115], ["Te", "1a", 0, 0, 0.7175], ["Te", "1a", 0, 0, 0.9234], ["Te", "1b", "1/3", "2/3", 0.4085], ["Te", "1b", "1/3", "2/3", 0.6145], ["Te", "1b", "1/3", "2/3", 0.8205], ["Se", "1b", "1/3", "2/3", 0.0175], ["Se", "1b", "1/3", "2/3", 0.2086]], "relaxed_in": "r²SCAN+rVV10", "starting_structure": "a calculated one from the Alexandria database"}, "values": {"electron_frohlich_coupling": 0.826, "electron_polaron_binding_meV": 30, "electron_polaron_mass_m_e": 0.44, "hole_frohlich_coupling": null, "hole_polaron_binding_meV": null, "hole_polaron_mass_m_e": null, "mean_longitudinal_polar_phonon_meV": 36}, "ground_state": {"method": "r²SCAN+rVV10", "program": "dft", "energy_above_hull_meV_per_atom": 19, "magnetic_order": "none"}, "notes_on_the_results": {"notes": ["ε∞ is 4.86 and ε₀ is 7.28, and 1/ε∞ − 1/ε₀, as a mean over directions, is 0.0682. The longitudinal polar modes that screen most lie at about 38 meV.", "Electrons, at Γ: the conductivity mass is 0.37, and α uses ⟨√m⟩² = 0.39. Summed over the polar modes, α is 0.83, and with a mean phonon of 36 meV the length √(ħ/2mω) is 16.5 Å. The polaron is bound by 30.3 meV, and its mass is 0.44. With the band's anisotropy, the coupling adds to the polaron's mass, to first order, as α = 0.96 would in a round band. By direction and band, the masses run from about 0.25 to 1.5 or more, so one mass stands for them only roughly.", "Holes, at Γ: by our interpolation, one of their bands is flat, or curves the other way, in some direction, so no mass is given, and the model isn't applied.", "Each band within 0.12 eV of an edge is calculated out to 0.4 Å⁻¹ from it, and interpolated smoothly between the calculated directions. The conductivity mass is from the carriers' mean squared speed in those bands, by Boltzmann's weights. Their kT is set to two fifths of the phonons' energy, so that a parabolic band's current would be carried at that energy.", "For the coupling and the range of masses, a band is taken as a parabola in each direction, which understates α and the polaron's mass where it flattens further out. Where it doesn't reach the phonons' energy, the parabola is fitted where it comes nearest to that, and is rough. In the coupling, a split-off band counts by its Boltzmann factor at 300 K, or is left out if it's over 0.04 eV away and flat in some direction. A polaron's mass is the conductivity mass times the factor that Feynman's whole solution gives for the ellipsoid that best fits its band.", "The lowest vibration at Γ, at 15 cm⁻¹, is too near zero to tell whether the crystal would distort."]}, "run_times": {"this_property": ["r²SCAN+rVV10 finite-difference Γ-point phonons with their ground state (20 atoms, 36 k-points): 5.7 min on 16 vCPUs (AMD EPYC).", "r²SCAN DFPT permittivity and Born charges with their ground state (20 atoms, 36 k-points, further k-points of its own for the field's response): 88 s on 16 vCPUs (AMD EPYC).", "r²SCAN+rVV10 single point with band energies (20 atoms, 25 k-points, bands at 56 k-points): 31 s on 16 vCPUs (AMD EPYC).", "r²SCAN+rVV10 single point with band energies (20 atoms, 25 k-points, bands at 169 k-points): 2.0 min on 16 vCPUs (Intel Xeon).", "Together these used 2.6 vCPU-hours."]}}